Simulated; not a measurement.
{"formula": "TlBiTe2", "space_group": "R-3m", "property": "the band gap in the modified Becke–Johnson potential, a semilocal stand-in for a hybrid", "method": {"name": "the mBJ potential, starting from the crystal as relaxed in r²SCAN+rVV10", "program": "VASP 6.6.1", "run_in": "mBJ", "in_general": "Tran and Blaha's potential (2009) is made for gaps. It is self-consistent on the ground state's structure and magnetic order, without spin–orbit coupling. In our tests against measured gaps, it erred by 0.2 eV without bias for 29 common s–p semiconductors, where r²SCAN was 0.55 too low. mBJ averaged 0.7 too low for wide-gap insulators, 0.4 for empty d shells and 1.3 for copper(I). Open d shells can be far off. VASP gives the potential and its levels, and our own scripts find the band edges.", "caveats": ["The authors of mBJ fitted its two parameters to the measured band gaps of 23 solids, and this crystal may have been among them."]}, "values": {"band_gap_in_mBJ_in_eV": 0.64, "excess_of_the_least_direct_gap_over_the_band_gap_in_mBJ_in_eV": 0}, "structure": {"cell": {"a": 4.522, "c": 23.504}, "sites": [["Tl", "3a", 0, 0, 0], ["Bi", "3b", 0, 0, 0.5], ["Te", "6c", 0, 0, 0.242]], "relaxed_in": "r²SCAN+rVV10", "starting_structure": "a calculated one from the Materials Project"}, "notes_on_the_results": {"notes": ["Band gap in mBJ, by VASP, on the structure that r²SCAN+rVV10 gave: 0.64 eV, direct, at Γ.", "The potential's strength c, which follows from the cell's mean of |∇ρ|/ρ, is 1.21. Becke and Johnson's own potential has c = 1.", "Band gap in r²SCAN+rVV10 itself, by our DFT code in the ground state: 0.55 eV, direct, at Γ."]}, "run_times": {"this_calculation": ["VASP, mBJ ground state and band-edge search (4 atoms, 196 k-points): 76 s on 16 vCPUs (AMD EPYC)."]}}